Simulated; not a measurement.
{"formula": "Ca2PdSn2", "space_group": "P4/mbm", "property": "optical response and colour of a metal", "method": {"name": "r²SCAN", "program": "dft", "known_error": "In our tests on 21 metals, its reflectance near 633 nm missed the measured one by 4 percentage points in the median, but by 19 to 28 in copper, TiN and AuAl₂, and in an earlier test by 38 in VN."}, "notes": ["The spectrum is that of independent particles, without local fields or spin–orbit coupling. The free electrons' damping isn't calculated, but taken as 0.1 eV. The transitions between bands are smeared by 0.1 eV, and their lifetimes, which would smooth peaks and dips, are left out.", "A reflectance is a flat surface's at normal incidence, and the colour is that of its mirror reflection in daylight. They and ε are means over polarisations. The film is free-standing and has that mean ε, and the sunlight is AM1.5G. The sphere is far smaller than the wavelength, and a value for a range is a mean over photon energy. The dip is the lowest clear local minimum from 390 to 750 nm, and its place is only rough.", "The lowest plasmon is taken as the first energy at which ε₁ rises through zero with an ε₂ under 2, or under 5 if that zero is sharp. The strongest peak of energy loss can lie far higher. Over 8 eV ε₁ often grazes zero, so the plasmon can be many eV wide, and another zero could have counted. Its energy hasn't been tested against measurement."], "caution": "The crystal's structure or ground state is in some doubt; see the notes after the results.", "values": {"unscreened_plasma_energy_of_free_electrons_eV": 2.93, "least_unscreened_plasma_energy_over_polarisations_eV": 2.17, "polarisation_of_plasmon_and_onset": "across c", "lowest_plasmon_eV": 11.86, "interband_onset_eV": null, "reflectance_percent": {"450 nm": 52, "550 nm": 52, "633 nm": 56, "650 nm": 56}, "permittivity_at_633_nm": {"ε1": -1.3, "ε2": 18}, "dip_in_reflectance": {"wavelength_nm": 510, "reflectance_percent": 49}, "interband_ε2": {"0.5 eV": 3.3, "0.75 eV": 5.0, "1 eV": 22, "1.25 eV": 34, "1.5 eV": 32, "2 eV": 18, "3 eV": 7.1, "5 eV": 6.2}, "plasmonic_quality_−ε1/ε2_at_633_nm": 0.07, "colour_CIELAB": {"L*": 78, "a*": 4, "b*": 2, "C*": 4}, "sunlight_absorbed_by_an_opaque_piece_percent": 48, "daylight_through_a_10_nm_film_percent": 31, "width_of_hyperbolic_range_eV": 0.0, "absorption_of_a_small_sphere_in_water_um2_per_um3": {"400 to 700 nm": 21, "700 to 1350 nm": 3.1}, "mean_interband_ε2_from_800_to_2500_nm": 20}, "structure": {"cell": {"a": 7.204, "c": 4.912}, "sites": [["Ca", "4g", 0.1659, 0.6659, 0], ["Pd", "2b", 0, 0, 0.5], ["Sn", "4h", 0.3549, 0.8549, 0.5]], "relaxed_in": "r²SCAN", "starting_structure": "a calculated one from the Alexandria database"}, "ground_state": {"method": "r²SCAN", "program": "dft", "energy_above_hull_meV_per_atom": 89, "magnetic_order": "none"}, "notes_on_the_results": {"notes": ["The free electrons' plasma energy is 2.93 eV (3.2 across c and 2.2 along c). The plasmon is given for light polarised across c, where the crystal conducts best. That polarisation's ε₁ first rises through zero at 0.56 eV, but with an ε₂ of 9.2 that is too damped to count as a plasmon. The lowest zero that is sharp, or has little loss, is the plasmon at 11.86 eV.", "Up to 8 eV, the mean ε₂ of the transitions between bands has local peaks of 37 at 1.4 eV and 8.6 at 4.1 eV. For light polarised across c, the ε₂ of the transitions between bands is already over 1 at 0.3 eV, the lowest energy that is looked at, so no onset is given. A clear window, in which it stays under 1 just above the plasmon, is looked for only where the plasmon lies under 5 eV.", "At 633 nm, by axis, ε is −7.7 + 19i across c and 11 + 16i along c. Depending on the polarisation, it reflects 62% across c and 45% along c, a contrast of 17 points.", "Between 0.5 and 5 eV, a small sphere of it in water absorbs with its most prominent peak at 3.02 eV, where its cross-section for each volume is 40 μm² per μm³ and ε is −2.4 + 7.1i for the polarisation that absorbs most. By 5 eV that cross-section has risen further, to 77. The sphere's plasmon needs ε₁ near −3.5 and a small ε₂.", "From 1.43 eV to 4.50 eV, ε₁ is negative for one polarisation and positive for another. But to count as hyperbolic it has to be larger in size than ε₂ in both, and no such range is 0.05 eV wide. Within that stretch it comes nearest at 1.76 eV, where ε is −13 + 23i across c and 15 + 8.7i along c.", "The remaining notes are on the crystal's structure and ground state.", "Another structure of this formula, one from OQMD in space group C2/m, lies 83 meV per atom below the crystal."]}, "run_times": {"this_property": ["r²SCAN single point with independent-particle optics (10 atoms, 216 k-points, 169 bands, k·p interpolation between the k-points): 3.2 min on 4 vCPUs (Intel Xeon)."]}}